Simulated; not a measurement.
{"formula": "Tl3LaPu2Se6", "space_group": "C2/m", "property": "orbital make-up of the electronic states", "method": {"name": "r²SCAN+rVV10, with Löwdin's projections of the states", "program": "our DFT code", "known_error": "In our tests on 61 crystals, our DFT code and VASP agreed within 0.05 eV on a centre and 1 point on a share nine times in ten, but another choice of orbitals often changes a share by 10 to 60% of itself, and typically moves a centre by 0.1 eV, or by 0.3 for an early metal's d and 0.7 for a metal's p."}, "notes": ["Our DFT code projects the states on free atoms' orbitals, made orthogonal by Löwdin's method, and our own script averages over energy, so counts and shares are approximate.", "A shell's centre is the mean energy of the middle 80% of its filled states, over all its element's atoms, and its marks are the means around their 10% and 90% points. Its count includes its share of the bonds, so a formally empty shell has one too.", "Energies are from the valence-band top, and states are counted down to −12 eV, or −17 for Tl 6s, Tl 6p, La 5d, Pu 6d and Se 4p. A shell may have gaps between its marks, so its centre is a mean and needn't be a level. Weight in a distant band can pull a mark far out, and the centre too.", "In reality the 5f states of Pu are much changed by spin–orbit coupling and by correlation, which are left out, so their figures are only a rough guide.", "The shares of the highest filled and the lowest empty state are means over any states that are degenerate with them. Those within 0.3 eV can differ, since a flatter band nearby can outweigh that state.", "The rest of the states lies in shells that aren't named, such as most elements' outer s, or in no orbital, as between the atoms. Most metals' empty p shells aren't projected on, so their neighbours' counts and shares take in part of that weight.", "The d shells of La and Pu are wide enough to take in part of the neighbours' states, so their weight in the filled states can be too high.", "The f shell of La is empty in the free atom, so its count is mixed in from other states, and its weight in the filled states depends much on the projection.", "These states are calculated without spin–orbit coupling, which would split Se 4p and Tl 6p.", "The remaining notes are on the crystal's structure and ground state.", "A partly filled 5f shell has several states in r²SCAN, and a calculation can end in one that is up to 0.1 eV per atom above the lowest, with another gap and another ranking of the magnetic orders.", "r²SCAN puts the filled 5f levels of plutonium too high and the empty ones too low, so the real gap may be much wider than r²SCAN's.", "r²SCAN+rVV10 can choose the wrong magnetic order, or give one to a crystal that really has none."], "caution": "The crystal's structure or ground state is in some doubt; see the notes after the results.", "structure": {"cell": {"a": 7.482, "b": 12.864, "c": 7.993, "beta": 108.05}, "sites": [["Tl", "2a", 0, 0, 0], ["Tl", "4g", 0, 0.3348, 0], ["La", "2d", 0, 0.5, 0.5], ["Pu", "4h", 0, 0.1669, 0.5], ["Se", "4i", 0.2291, 0, 0.7089], ["Se", "8j", 0.2406, 0.3295, 0.7117]], "relaxed_in": "r²SCAN+rVV10", "starting_structure": "a calculated one from the Alexandria database"}, "values": {"filled_shells": {"Tl 6s": {"electrons_per_atom": 1.9, "centre_eV": -4.67, "lower_mark_eV": -6.0, "upper_mark_eV": -1.3}, "Tl 6p": {"electrons_per_atom": 0.9, "centre_eV": null, "lower_mark_eV": null, "upper_mark_eV": -1.8}, "La 5d": {"electrons_per_atom": 1.7, "centre_eV": null, "lower_mark_eV": null, "upper_mark_eV": -1.3}, "La 4f": {"electrons_per_atom": 0.2, "centre_eV": -1.7, "lower_mark_eV": -3.0, "upper_mark_eV": -0.6}, "Pu 6d": {"electrons_per_atom": 2.0, "centre_eV": null, "lower_mark_eV": null, "upper_mark_eV": -1.6}, "Pu 5f": {"electrons_per_atom": 5.3, "centre_eV": -0.62, "lower_mark_eV": -1.9, "upper_mark_eV": -0.1}, "Se 4p": {"electrons_per_atom": 4.5, "centre_eV": -2.39, "lower_mark_eV": -4.0, "upper_mark_eV": -1.3}}, "shares_within_0.3_eV_of_the_valence_band_top_percent": {"Pu 5f": 90, "Se 4p": 7, "La 5d": 1, "Pu 6d": 1, "the rest": 1}, "shares_within_0.3_eV_of_the_conduction_band_bottom_percent": {"Pu 5f": 86, "Se 4p": 7, "Tl 6p": 2, "La 5d": 2, "Pu 6d": 1, "La 4f": 1, "the rest": 1}, "shares_of_the_highest_filled_state_percent": {"Pu 5f": 77, "Se 4p": 19, "Tl 6s": 1, "La 4f": 1, "the rest": 1}, "shares_of_the_lowest_empty_state_percent": {"Pu 5f": 92, "La 5d": 3, "Pu 6d": 1, "Tl 6p": 1, "Se 4p": 1, "the rest": 1}}, "ground_state": {"method": "r²SCAN+rVV10", "program": "our DFT code", "energy_above_hull_meV_per_atom": 0, "magnetic_order": "antiferromagnetic"}, "notes_on_the_results": {"notes": ["Part of Tl 6p lies far down, among the s bands, which pull its lower mark down to −12.5 eV, and can pull its centre too, which comes out at −4.15 eV, so neither is given as a value.", "Part of La 5d lies far down, among the s bands, which pull its lower mark down to −11.0 eV, and can pull its centre too, which comes out at −3.29 eV, so neither is given as a value.", "Part of Pu 6d lies far down, among the s bands, which pull its lower mark down to −12.6 eV, and can pull its centre too, which comes out at −4.36 eV, so neither is given as a value.", "The remaining notes are on the crystal's structure and ground state.", "The ground state's moments on plutonium are the spins alone, without the orbital moments that spin–orbit coupling brings. The real moments on plutonium, and their order, may be quite different, or they may vanish.", "The ground state's band edges weren't searched for again with spin–orbit coupling, so its gap with that may be too wide."]}, "run_times": {"this_property": ["Our DFT code, r²SCAN+rVV10 single point with density of states (24 atoms, 36 k-points, 288-point k-mesh for the density of states, spin-polarised): 5.6 min on 16 vCPUs (Intel Xeon)."]}}